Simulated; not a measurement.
{"formula": "CsBeSbTe3", "space_group": "P2_1/m", "property": "relaxed structure and formation energy", "method": {"name": "r²SCAN+rVV10", "program": "our DFT code"}, "notes": ["A learned potential took the relaxation's first steps, and DFT finished it. No distortion of lower symmetry was looked for, except any that an order of spins or orbitals brings, so the crystal may be unstable against one.", "The values with spin–orbit coupling rest on a further run, with no atom moved. All the others leave it out. In our tests on six compounds, our DFT code and VASP differed by 0.01 eV per atom on average in the coupling's effect on the formation energy.", "The hull is built from a list of measured and predicted phases of these elements, in the same method. Most of those were relaxed by a learned potential and then loosely by DFT, which in a few left the potential's cell as it was.", "A label such as Te1 counts that element's sites, in the structure's order.", "The formation energy is relative to bcc Cs, hcp Be, rhombohedral Sb and trigonal Te.", "Our list of phases has no other structure of this formula, so none was compared.", "The gap in r²SCAN+rVV10 is typically 20 to 30% too narrow, by our tests.", "With spin–orbit coupling a gap in r²SCAN+rVV10 is usually too narrow, so it needn't be nearer the real one than the gap without."], "values": {"formation_energy_eV_per_atom": -0.545, "energy_above_hull_meV_per_atom": 37, "cohesive_energy_eV_per_atom": 3.04, "band_gap_eV": 1.39, "gap_is_direct": false, "least_direct_gap_eV": 1.54, "density_g_per_cm3": 4.96, "volume_Å3_per_atom": 36.1, "magnetic_order": "none", "formation_energy_with_spin_orbit_eV_per_atom": -0.535, "band_gap_with_spin_orbit_eV": 1.19, "least_direct_gap_with_spin_orbit_eV": 1.3, "dimensions_of_bonding": 3, "is_polar": false, "nearest_neighbours_Å": {"Be–Te": 2.46, "Sb–Te": 2.88, "Cs–Te": 3.81}, "neighbours": {"Cs": "7 Te (3 at 3.81, 2 at 3.84 and 2 at 3.87 Å)", "Be": "4 Te (1 at 2.46, 1 at 2.50 and 2 at 2.57 Å) [BeTe₄ tetrahedron, angles 106 to 113°]", "Sb": "6 Te at 2.88 to 3.25 Å [SbTe₆ octahedron, uneven bonds, angles 82 to 97°]", "Te1": "3 Be (1 at 2.50 and 2 at 2.57 Å), 1 Sb at 3.25 Å and 2 Cs at 3.81 Å", "Te2": "3 Sb (1 at 2.88 and 2 at 3.09 Å) and 2 Cs at 3.84 Å", "Te3": "1 Be at 2.46 Å, 2 Sb at 3.03 Å and 3 Cs (1 at 3.81 and 2 at 3.87 Å)"}, "shortest_distances_of_other_pairs_Å": {"Be–Be": 3.06, "Be–Sb": 3.75}, "lowest_mixture_of_other_formulas": [{"formula": "CsSbTe2", "space_group": "P2_1/c", "share_of_atoms": 0.667, "formation_energy_eV_per_atom": -0.643, "structure_is_by_analogy": true}, {"formula": "BeTe", "space_group": "F-43m", "share_of_atoms": 0.333, "formation_energy_eV_per_atom": -0.461, "structure_is_from": "the Materials Project"}], "energy_above_that_mixture_meV_per_atom": 37}, "structure": {"cell": {"a": 10.358, "b": 4.27, "c": 10.518, "beta": 111.38}, "sites": [["Cs", "2e", 0.247, 0.25, 0.2049], ["Be", "2e", 0.6059, 0.25, 0.0766], ["Sb", "2e", 0.1277, 0.25, 0.6662], ["Te", "2e", 0.462, 0.25, 0.8277], ["Te", "2e", 0.831, 0.25, 0.5284], ["Te", "2e", 0.8567, 0.25, 0.1239]], "relaxed_in": "r²SCAN+rVV10", "before_relaxation": {"source": "a calculated one from the Alexandria database", "space_group": "P2_1/m", "cell": {"a": 10.57, "b": 4.32, "c": 10.765, "beta": 111.62}, "sites": [["Cs", "2e", 0.2406, 0.25, 0.2003], ["Be", "2e", 0.6026, 0.25, 0.0775], ["Sb", "2e", 0.1331, 0.25, 0.6639], ["Te", "2e", 0.4661, 0.25, 0.8316], ["Te", "2e", 0.8384, 0.25, 0.5336], ["Te", "2e", 0.8499, 0.25, 0.1292]]}}, "notes_on_the_results": {"notes": ["Through its 4 Te, Be shares edges with 2 Be and 2 Sb, and corners with 2 Be (Be–Te–Be 113°) and 1 Sb. Through its 6 Te, Sb shares edges with 2 Be and 4 Sb, and a corner with 1 Be. That count leaves out Cs.", "No moments survive from a start with parallel spins.", "The band gap is indirect, from a point near k = (0.44, 0.15, 0.04) to the zone-boundary point k = (0.5, 0, −0.5). The least direct gap lies at the zone-boundary point k = (0, 0, 0.5). Here k is in the reciprocal axes of the conventional cell."], "on_the_method": {"known_error": "On compounds with a large volume per atom in our tests, it missed measured formation enthalpies by 0.06 eV per atom and volumes by 1.7% on average. Its competing phases and elements may have used any of our builds. Put on one zero, their energies agreed within 0.13 meV per atom in nine of ten, but about one magnetic run in fifty ended in another state."}}, "run_times": {"relaxation_and_ground_state": ["The learned potential PET-MAD, first guess at the structure, which DFT may not use (12 atoms): 9 s on 4 vCPUs (AMD EPYC).", "Our DFT code, r²SCAN+rVV10 single point, 2 runs (12 atoms): 12 s (16 k-points) and 36 s (24 k-points, spin-polarised) on 4 vCPUs (Intel Xeon).", "Our DFT code, r²SCAN+rVV10 relaxation, 2 runs (12 atoms): 12 s (100 k-points, 4 steps) and 21 s (24 k-points, 11 steps) on 16 vCPUs.", "Our DFT code, r²SCAN+rVV10 single point with band energies, 2 runs (12 atoms, 24 k-points): 6 s (bands at 25 k-points) and 12 s (bands at 73 k-points) on 16 vCPUs.", "Our DFT code, r²SCAN+rVV10 single point with band energies, 3 runs (12 atoms, 24 k-points, bands at 15 k-points): 23 to 24 s each on 4 vCPUs (Intel Xeon), summing to 71 s.", "Our DFT code, r²SCAN+rVV10+SOC single point with band energies, 2 runs (12 atoms, 16 k-points): 20 s (with a search for the band edges over many further k-points) and 30 s (bands at 12 k-points) on 16 vCPUs (Intel Xeon).", "Together these used 35 vCPU-minutes."]}}